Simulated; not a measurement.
{"fragment": "CCOH", "formula": "C2HO", "face": "Ru(10-15)", "about": "Part of a network of reactions for the thermal atomic layer deposition of Ru on itself. The slab was cut from the crystal at rev-vdW-DF2's lattice (a = 2.711, c = 4.276 Å), and is 7.2 Å thick, with its lowest 50% of atoms held. It has narrow (0001) terraces, between steps of both close-packed sorts. In rev-vdW-DF2's tests of this slab with Cl, CO and an adatom, a finer k-mesh than the energies' moved an energy of adsorption by up to 0.01 eV (0.6%), a wider cell (where the site was the same) by 0.01 eV (0.6%), and more held layers by 0.13 eV (7.0%), where the percentages are of those energies' mean size.", "method": "Plane-wave PAW DFT. rev-vdW-DF2 made the structures and vibrations, from starts that learned potentials proposed, and r²SCAN+rVV10, optB88-vdW and RPBE are single points on those structures. optB88-vdW is close kin to rev-vdW-DF2, so their agreement shows little, and RPBE has no dispersion, so it binds large fragments too weakly. A star marks what is adsorbed. Each fragment is alone in its cell on a clean face, where a film that grows is crowded and rough. Energies are electronic, with no zero-point energy unless they say so. The slab is Ru80, with its lowest 40 atoms held, in a cell of 1.35 nm² by 22.5 Å, with a dipole correction. Its k-mesh is 2×2 shifted for structures and 3×3 for energies, which are extrapolated from a Gaussian smearing of 0.2 eV. Each energy had a search for lower electronic states. rev-vdW-DF2's also tested for a magnet, and the other methods have spin only where it found one. Free molecules and solids were relaxed in rev-vdW-DF2 too, in cells and meshes of their own, and each method has one cutoff for them and the slab. Atoms count as bonded within 1.22 times the sum of their covalent radii plus 0.1 Å, and hollows of different stacking aren't told apart. Wavenumbers are with the slab held still, so by the reduced mass the stretch of a bond to one of its atoms is too low, by up to about half where that atom is much the lighter.", "search": "The learned potential PET-MAD relaxed 112 starts, which were made by docking it at random sites. It then tried 64 changes to the lowest. Another learned potential relaxed 144 more starts. DFT relaxed 3 of the proposed structures.", "known_errors": ["Against 9 binding energies of H, O and small molecules on Ru, Rh and Ir, derived from measurements, the mean absolute error was 0.33 eV (29% of the mean size) in rev-vdW-DF2, 0.49 (43%) in r²SCAN+rVV10, 0.33 (29%) in optB88-vdW and 0.29 (25%) in RPBE. In rev-vdW-DF2, all of them were too strong. RPBE's error is mostly that of NH₃ and two alkanes, which it binds too weakly or not at all. In rev-vdW-DF2, 7 differences between them of over 0.2 eV (0.61 on average) were 25% off, and 100% had the right sign. So rev-vdW-DF2 missed our pass mark (0.2 eV and 25%, with differences under 50% off and 85% right in sign). Trends between faces are barely tested. No measured case had a halogen, a precursor or a large ligand, or was on Mo or a compound.", "A random 75 early fragments were searched again, about three times as hard and from another seed. In rev-vdW-DF2 that found a state over 0.1 eV lower (3% of a mean formation energy) in 6 of them, by at most 0.8 eV. The larger ones among them had had about 50 to 65 starts on PET-MAD, where later ones have 112."], "formation_energy_eV": {"reaction": "2 CH4(g) + H2O(g) → CCOH* + 4.5 H2(g)", "rev-vdW-DF2": 1.8, "r²SCAN+rVV10": 2.04, "optB88-vdW": 1.9, "RPBE": 2.79, "range": "0.99 eV, 46% of their mean size (0.24 eV without RPBE)", "signs": "agree"}, "in_rev-vdW-DF2": {"bonded": "C to 3 Ru; C to 2 Ru", "bonds_to_the_slab_Å": {"C1–Ru(s)": [2.03, 2.06, 2.06], "C2–Ru(s)": [2.17, 2.17]}, "own_bonds_Å": {"C1–C2": 1.43, "C2–O3": 1.36, "O3–H4": 0.98}, "bader_charge_e": -0.73, "bader_charges_e": {"C1": -0.53, "C2": 0.29, "O3": -1.05, "H4": 0.55}, "work_function_eV": {"clean": 4.87, "with_it": 4.84}, "d_band_centre_of_the_bonded_atoms_when_clean_eV": -1.45, "largest_move_of_a_slab_atom_Å": 0.14, "wavenumbers_cm-1": "96 173 262 291 383 408 510 654 966 1212 1253 3507", "poses_and_their_eV_above_it_on_the_structures_mesh": [["C to 3 Ru; C to 2 Ru", 0.0], ["C to 4 Ru; C to 1 Ru", 0.21]], "structure_Å": "C1 0.00 0.00 -0.04; C2 1.12 0.12 0.85; O3 0.96 0.10 2.20; H4 0.01 -0.01 2.41; Ru(s) 0.46 -1.37 -1.51; Ru(s) 0.16 1.43 -1.51; Ru(s) -1.93 -0.21 -0.62; Ru(s) 2.69 -1.03 -0.10; Ru(s) 2.41 1.58 -0.10"}, "run_times": ["a search for a fragment's poses with the learned potential PET-MAD (84 atoms): 582 s on 16 vCPUs (Intel Xeon).", "relaxations with a learned potential, and not DFT (84 atoms): 31 s on one shared H100.", "rev-vdW-DF2 relaxation of a slab, 4 runs (80 to 84 atoms): 45 to 459 s each on 16 vCPUs (AMD EPYC, Intel Xeon).", "rev-vdW-DF2 single point on a slab, with a search for lower electronic states, 3 runs (80 to 84 atoms): 29 to 588 s each on 16 vCPUs (AMD EPYC, Intel Xeon).", "r²SCAN+rVV10 single point on a slab, with a search for lower electronic states, 2 runs (80 to 84 atoms): 156 to 217 s each on 16 vCPUs (AMD EPYC).", "optB88-vdW single point on a slab, with a search for lower electronic states, 2 runs (80 to 84 atoms): 54 to 63 s each on 16 vCPUs (AMD EPYC).", "RPBE single point on a slab, with a search for lower electronic states, 2 runs (80 to 84 atoms): 37 to 157 s each on 16 vCPUs (AMD EPYC, Intel Xeon).", "rev-vdW-DF2 force constants of an adsorbate by finite differences in the DFT code (84 atoms): 501 s on 16 vCPUs (AMD EPYC)."]}